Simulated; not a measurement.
{"formula": "Sr3BN3", "space_group": "P4/mmm", "property": "lattice thermal conductivity", "of": {"temperature_K": 600}, "method": {"name": "the phonons' Boltzmann equation with three-phonon, four-phonon and isotope scattering, and wave-like tunnelling between branches, on forces from r²SCAN", "program": "The DFT code, phono3py 4.13 and FourPhonon 1.3, with our own scripts for the force constants", "known_error": "In our test of r²SCAN near 300 K on 7 crystals with such strongly damped phonons, it was typically a factor of 1.4 from the measured value, and mostly too low."}, "notes": ["The crystal is taken as perfectly ordered, and any mixing of its elements on one kind of site, as in a solid solution, would usually lower the conductivity, and greatly if their masses differ widely.", "The conductivity is a mean over directions, for the perfect lattice as it is at 0 K, whether or not that survives to this temperature.", "The force constants were fitted to the forces in 98 randomly displaced supercells, with Born charges found by perturbation theory with r²SCAN.", "The strongest bonds set the cubic forces' share, which says little of a loosely held atom.", "The carriers' medians are weighted by the heat that each mode carries, and that of the free path needn't be the product of the other two. These medians follow whichever modes still carry the heat, so more scattering can raise them.", "Branches are counted from the lowest at each wavevector.", "The phonons' mesh has 1,575 wavevectors, and a listed mode's share of the heat is that of all its equivalent wavevectors together. The modes nearest Γ also stand for the longer waves that the mesh misses, so their shares, and those of the lowest frequencies, depend on the mesh. The four-phonon rates are sampled at random, so the lifetime and share of a mode that is scattered mostly that way can be far off.", "Tunnelling between branches is in the conductivity, and is left out of the shares of the heat and of the medians.", "An element's sites are numbered in the order in which the structure lists them.", "Wavevectors q are in the reciprocal axes of the conventional cell."], "caution": "Some of these results are doubtful; see the notes after them.", "values": {"conductivity_W_per_m_K": 2.2, "conductivity_by_axis_W_per_m_K": {"a": 2.5, "b": 2.5, "c": 1.7}, "isotopically_pure_conductivity_W_per_m_K": 2.2, "conductivity_in_100_nm_grains_W_per_m_K": 2.0, "conductivity_by_axis_within_one_100_nm_grain_W_per_m_K": {"a": 2.2, "b": 2.2, "c": 1.6}, "frequency_below_which_heat_is_carried_in_100_nm_grains_cm-1": {"50%": 85, "90%": 274}, "percent_of_heat_by_the_lowest_three_branches_in_100_nm_grains": 56, "lattice_thermal_diffusivity_mm2_per_s": 1.0, "isochoric_heat_capacity_MJ_per_m3_K": 2.16, "heat_carriers": {"median_free_path_nm": 5.8, "median_speed_km_per_s": 2.7, "median_lifetime_ps": 2.3, "percent_of_heat_capacity_that_carries_half_the_heat": 2.8}, "frequency_below_which_heat_is_carried_cm-1": {"50%": 75, "90%": 255}, "percent_of_heat_by_frequency_cm-1": {"0 to 50": 35, "50 to 100": 31, "100 to 150": 14, "150 to 200": 7, "200 to 250": 3, "250 to 300": 3, "300 to 350": 2, "350 to 400": 2, "over 400": 4}, "percent_of_heat_by_branch": {"1": 25, "2": 19, "3": 18, "4": 6, "5": 6, "6": 4, "7 to 21": 22}, "modes_that_carry_the_most_heat": [{"branch": 3, "at": "q = (1/15, 0, 0)", "equivalent_wavevectors": 4, "frequency_cm-1": 33, "speed_km_per_s": 5.6, "lifetime_ps": 18, "percent_of_heat": 4.5}, {"branch": 2, "at": "q = (1/15, 1/15, 0)", "equivalent_wavevectors": 4, "frequency_cm-1": 28, "speed_km_per_s": 3.2, "lifetime_ps": 43, "percent_of_heat": 3.1}, {"branch": 3, "at": "q = (1/15, 0, 1/7)", "equivalent_wavevectors": 8, "frequency_cm-1": 37, "speed_km_per_s": 4.4, "lifetime_ps": 11, "percent_of_heat": 3.0}, {"branch": 2, "at": "q = (1/15, 1/15, 1/7)", "equivalent_wavevectors": 8, "frequency_cm-1": 30, "speed_km_per_s": 4.0, "lifetime_ps": 7.9, "percent_of_heat": 1.6}, {"branch": 1, "at": "q = (1/15, 0, 0)", "equivalent_wavevectors": 4, "frequency_cm-1": 7, "speed_km_per_s": 1.9, "lifetime_ps": 44, "percent_of_heat": 1.3}, {"branch": 3, "at": "q = (0, 0, 1/7)", "equivalent_wavevectors": 2, "frequency_cm-1": 32, "speed_km_per_s": 5.5, "lifetime_ps": 11, "percent_of_heat": 1.3}, {"branch": 1, "at": "q = (1/15, 1/15, 2/7)", "equivalent_wavevectors": 8, "frequency_cm-1": 31, "speed_km_per_s": 2.9, "lifetime_ps": 15, "percent_of_heat": 1.2}, {"branch": 1, "at": "q = (2/15, 0, 1/7)", "equivalent_wavevectors": 8, "frequency_cm-1": 34, "speed_km_per_s": 3.8, "lifetime_ps": 7.0, "percent_of_heat": 1.1}], "heat_capacity_weighted_anharmonic_linewidth_percent_of_frequency": 6.7, "that_linewidth_without_four_phonon_scattering_percent": 4.1, "cubic_forces_at_classical_thermal_displacements_percent_of_harmonic": 25, "four_phonon_percent_of_heat_carrying_phonons_scattering": 23, "tunnelling_percent_of_conductivity": 12}, "structure": {"cell": {"a": 3.825, "c": 8.395}, "sites": [["Sr", "1a", 0, 0, 0], ["Sr", "2h", 0.5, 0.5, 0.2858], ["B", "1b", 0, 0, 0.5], ["N", "1c", 0.5, 0.5, 0], ["N", "2g", 0, 0, 0.3392]], "relaxed_in": "r²SCAN", "starting_structure": "a calculated one from the Open Quantum Materials Database"}, "ground_state": {"method": "r²SCAN", "program": "dft", "energy_above_hull_meV_per_atom": 0, "magnetic_order": "none"}, "notes_on_the_results": {"notes": ["The conductivity would be 35% higher without four-phonon scattering, and 2% lower in the relaxation-time approximation.", "Our own correction for the longest sound waves, which phono3py's mesh samples poorly, gives 7% of the conductivity.", "The grains' walls are taken to scatter every phonon. The conductivity in grains includes 0.28 W/(m K) of tunnelling, which was calculated again with the walls' scattering added to the modes' widths. The values by axis within one grain include tunnelling.", "Tunnelling isn't calculated again for the mean values without four-phonon scattering and with one isotope of each element, but is held at 0.28 W/(m K).", "By the fitted force constants, the lowest optical mode at Γ is 71 cm⁻¹, moving the atoms mostly perpendicular to c, with 87% of its kinetic energy on Sr (87% on Sr2) and 13% on N (13% on N2); and the lowest mode of the waves that double the cell, at Z, is 19 cm⁻¹, moving the atoms mostly perpendicular to c, with 88% of its kinetic energy on Sr (56% on Sr2 and 32% on Sr1) and 12% on N. Under 40 cm⁻¹ the fit can be off by tens of cm⁻¹, and can hide a weak instability. A mode can be low because its atoms are heavy, so these shares needn't show which atom is held most loosely.", "At 600 K its phonons are strongly damped. Heat then also shifts their frequencies, which is left out, and can change the value by a third or more.", "In its harmonic spectrum, by frozen waves, a mode at Γ or on the zone's boundary is too soft, beside the calculation's noise, to be sure of its frequency or that it's real.", "The remaining notes are on the crystal's structure and ground state.", "At its size, the gap in r²SCAN is typically 20 to 40% too narrow, by our tests, and can be under half the real one."]}, "run_times": {"this_property": ["Drawing of randomly displaced supercells: 1 s on 4 vCPUs (AMD EPYC).", "r²SCAN single point, 96 runs: from 9 s (21 atoms, 12 k-points) to 32 s (35 atoms, 10 k-points) on 4 vCPUs (AMD EPYC), summing to 28 min.", "r²SCAN single point, 6 runs: from 9 s (21 atoms, 45 k-points) to 16 s (35 atoms, 20 k-points) on 16 vCPUs (AMD EPYC), summing to 78 s.", "r²SCAN DFPT permittivity and Born charges with their ground state (7 atoms, 192 k-points, 605-point k-mesh for the density and further k-points of its own for the field's response): 17 s on 16 vCPUs (AMD EPYC).", "phono3py and FourPhonon, phonon Boltzmann transport with three-phonon scattering and randomly sampled four-phonon processes, after a fit of force constants to given forces (7 atoms, 1,575 three-phonon q-points): 2.8 min on 16 vCPUs (AMD EPYC).", "Together these used 3.0 vCPU-hours."]}}